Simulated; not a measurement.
{"formula": "BeGeAs2", "space_group": "I-42d", "property": "point defect", "of": {"defect": "Be vacancy"}, "method": {"name": "HSE06 supercell at one k-point, with the atoms held where r²SCAN left them after a search in PBEsol, and corrected for its size", "program": "VASP 6.6.1, with our DFT code for the band gap and the permittivities, our DFT code for the step to the valence-band top, and pydefect 0.10.1 for the correction", "known_error": "This sort of defect wasn't checked systematically, but donors' levels deeper than 0.1 eV were 0.3 eV from measured ones on average, and anion vacancies' 0.5 eV. Any check of this hybrid's levels against measurement, here or in the notes, used r²SCAN's step from the supercell's highest filled level to the valence-band top. None was repeated with the hybrid's own step, which is used here. That step is calculated in our DFT code, and is taken to be the same in VASP."}, "notes": ["Charges from +4 to −2 were calculated, in a supercell of 48 atoms whose images lie 10.1 Å apart. There, at one mean-value k-point, away from Γ, VASP relaxed 33 defect structures with PBEsol, and then, with r²SCAN, the best at each charge that the defect held. A relaxation stops, often at its first step in the second functional, once it is predicted to gain under 4 meV more in the first or 8 meV in the second, and that gain is counted. One that runs out of steps may have up to 50 meV left. The size correction (after Kumagai and Oba) uses a static permittivity of 12.1 to 12.3 by axis.", "At a charge of 0 or above, the vacancy's holes can bond the anions around it in many ways. So further starting structures brought those anions together, or moved one towards the empty site. The most promising new structures, if any, were also relaxed in r²SCAN, and count where it finds them clearly lower. A still lower one isn't ruled out.", "Each charge's spin was chosen at a k-point that splits degenerate levels, and in PBEsol unless another came close there, so a higher one may be the true one."], "caution": "Some of these results are doubtful; see the notes after them.", "values": {"host_band_gap_eV": 1.3, "stable_charges": [0, -1, -2], "transition_levels": [{"charges": "0/-1", "above_valence_band_eV": null, "below_conduction_band_eV": null}, {"charges": "-1/-2", "above_valence_band_eV": 0.56, "below_conduction_band_eV": 0.73}]}, "structure": {"cell": {"a": 5.4, "c": 10.849}, "sites": [["Be", "4a", 0, 0, 0], ["Ge", "4b", 0, 0, 0.5], ["As", "8d", 0.2217, 0.25, 0.125]], "relaxed_in": "r²SCAN", "starting_structure": "a calculated one from the Materials Project"}, "ground_state": {"method": "r²SCAN", "program": "our DFT code", "energy_above_hull_meV_per_atom": 0, "magnetic_order": "none"}, "notes_on_the_results": {"notes": ["VASP then ran HSE06 on six of the defect's structures and on the perfect cell, with the atoms held. Those are the states that were stable in r²SCAN or might become so, and the hybrid hasn't tested any other charge. The valence-band top is the perfect cell's highest level, moved by HSE06's own step from its k-point to the true top, and the gap of 1.3 eV is HSE06's by our DFT code. The step from the perfect cell's highest filled level to the valence-band top is 0.67 eV, by two HSE06 runs in our DFT code on r²SCAN's structures: the perfect supercell at its one k-point, and the crystal's own cell on a k-mesh. Having only one k-point shifts that level, usually downwards through the exact exchange, and counting the step from it cancels that error.", "A carrier is widely spread in the hybrid. In so small a cell its exchange with itself and the size correction then make its level too deep, so that isn't settled. In our tests such acceptors came out 0.15 to 0.35 eV deeper than measured.", "A hybrid can put a charge's structures and spins in another order than r²SCAN does, and tends to favour bonds between anions. So any other one that r²SCAN had relaxed was to be repeated too, if by r²SCAN's differences of energy it would come within 0.2 eV of being stable in HSE06, within 0.5 eV at a charge that HSE06 hadn't yet run, or within 0.8 eV where it has more such bonds than r²SCAN's choice. That added two runs, at a charge of 0, but none of them changes the stable states.", "As the Fermi level rises through the gap, the defect's charge goes from 0 to −1, then −2. (0/−1) isn't settled, and came out 0.06 eV above the valence-band top and 1.23 eV below the conduction-band bottom. (−1/−2) lies 0.56 eV above the valence-band top and 0.73 eV below the conduction-band bottom.", "Counting from the valence-band top, the study from r²SCAN's energies, in the same gap, has (0/−1) not settled; (−1/−2) at 0.59 eV.", "At a charge of −2, its 4 nearest As (at first 2.26 Å away) move about 0.15 Å inwards. At a charge of −1, with one unpaired electron and 50% of the atoms' spin on two As, its 4 nearest As (at first 2.26 Å away) move about 0.1 Å inwards. At a charge of 0, with two unpaired electrons and 57% of the atoms' spin on four As, its 4 nearest As (at first 2.26 Å away) move about 0.05 Å inwards.", "At a charge of 0 a carrier has a wide orbital, which in so small a cell gains up to 0.14 eV too much by exchange with itself, so it may be bound that much less.", "Separate calculations, on this crystal or similar ones, suggest that, at a charge of +2, the vacancy may have a lower structure than this search found, in which an atom of another element has left its own site for the empty one. So the values that this is estimated to change most aren't given, and others may be off by some tenths of an eV. The other values and notes are for the structures that were found, which may persist behind a barrier that wasn't calculated.", "The remaining notes are on the crystal's structure and ground state.", "At its size, the gap in r²SCAN is typically 20 to 40% too narrow, by our tests, and can be under half the real one."]}, "run_times": {"this_property": ["Our DFT code, r²SCAN single point (8 atoms, 75 k-points): 8 s on 4 vCPUs (AMD EPYC).", "Our DFT code, HSE06 single point with band energies (8 atoms, 5×5×5 k-mesh, bands at 4 k-points): 63 s on 16 vCPUs (AMD EPYC).", "Our DFT code, r²SCAN single point with band energies (8 atoms, 147 k-points, bands at 4 k-points): 8 s on 4 vCPUs (AMD EPYC).", "Our DFT code, r²SCAN DFPT Γ-point phonons, permittivity and Born charges with their ground state (8 atoms, 147 k-points, 8×8×8 k-mesh for the density and further k-points of its own for the field's response): 3.5 min on 4 vCPUs (Intel Xeon 6975P-C).", "pydefect, finite-size charge corrections, 38 runs: 2 to 3 s each on 4 vCPUs, summing to 83 s.", "Our DFT code, HSE06 single point of the perfect supercell for the step to the valence-band top (48 atoms, 1 k-point): 16 s on 16 vCPUs (Intel Xeon).", "Our DFT code, HSE06 single point with band edges for the step to the valence-band top (8 atoms, 125 k-points): 17 s on 16 vCPUs (Intel Xeon).", "Its runs, timed or not, include those on the perfect crystal, and the semilocal search for the defect's structures."]}}